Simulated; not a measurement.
{"formula": "Li2AgPuBr8", "space_group": "P-1", "property": "relaxed structure and formation energy", "method": {"name": "r²SCAN+U (U = 1 eV on Pu)", "program": "dft", "known_error": "On 18 oxides and halides of Np and Pu in our tests, each left out of the fit of its elements' energies, it missed measured formation enthalpies by 0.04 eV per atom on average, but, partly against estimated enthalpies, it put some halides 0.05 to 0.27 too low."}, "notes": ["A learned potential took the relaxation's first steps, and DFT finished it. No distortion of lower symmetry was looked for, except any that an order of spins or orbitals brings, so the crystal may be unstable against one.", "The values with spin–orbit coupling rest on a further run, with no atom moved and the spins started along c. All the others leave it out.", "The hull is built from a list of measured and predicted phases of these elements, in the same method. Most of those were relaxed by a learned potential and then loosely by DFT, which in a few left the potential's cell as it was.", "The energies of the metals with a U, and of O₂, F₂ and Cl₂, each have a shift that is fitted to measured formation enthalpies.", "The density takes Pu's mass number as 244.", "A label such as Br1 counts that element's sites, in the structure's order.", "The formation energy is relative to bcc Li, fcc Ag, Pu's fitted energy and solid Br₂.", "Our list of phases has no other structure of this formula, so none was compared.", "The moments on plutonium are the spins alone, without the orbital moment, which opposes the spin and is usually as large or larger. The real moments on plutonium, and their order, may be quite different, or they may vanish. With five 5f electrons plutonium's real moment is about 1 μB at most, and with six it is zero, so a larger spin here doesn't mean a larger real moment.", "Plutonium has no stable isotope, so this crystal is radioactive.", "Its gap is called direct or indirect in the zone of the magnetic cell, which is twice as large as the crystal's primitive cell and folds its bands.", "The formation energy isn't corrected for spin–orbit coupling.", "In our tests on NpO₂ and PuO₂, the gap in r²SCAN+U was 0.9 to 1.4 eV too narrow (against the measured gaps in McCleskey et al., J. Appl. Phys. 113, 013515, 2013).", "r²SCAN+U can choose the wrong magnetic order, or give one to a crystal that really has none."], "caution": "Some of these results are doubtful; see the notes after them.", "values": {"formation_energy_eV_per_atom": -1.282, "energy_above_hull_meV_per_atom": 49, "band_gap_eV": 0.21, "gap_is_direct": false, "least_direct_gap_eV": 0.25, "density_g_per_cm3": 4.57, "volume_Å3_per_atom": 30.4, "magnetic_order": "antiferromagnetic", "kind_of_order_is_decided_in_this_method": true, "net_moment_μB_per_formula_unit": 0.0, "band_gap_with_spin_orbit_eV": 0.22, "dimensions_of_bonding": 3, "is_polar": false, "nearest_neighbours_Å": {"Li–Br": 2.59, "Ag–Br": 2.62, "Pu–Br": 2.75}, "neighbours": {"Li": "5 Br at 2.59 to 2.73 Å", "Ag": "6 Br (2 at 2.62, 2 at 2.66 and 2 at 3.18 Å) [AgBr₆ octahedron, uneven bonds, angles 86 to 94°]", "Pu": "6 Br (2 at 2.75, 2 at 2.76 and 2 at 2.80 Å) [PuBr₆ octahedron, angles 86 to 94°]", "Br1": "1 Ag at 2.62 Å and 1 Pu at 2.80 Å", "Br2": "1 Li at 2.64 Å, 1 Pu at 2.75 Å and 1 Ag at 3.18 Å", "Br3": "2 Li at 2.71 and 2.73 Å and 1 Pu at 2.76 Å", "Br4": "2 Li at 2.59 and 2.63 Å and 1 Ag at 2.66 Å"}, "lowest_mixture_of_other_formulas": [{"formula": "Li2PuBr6", "space_group": "C2/m", "share_of_atoms": 0.75, "formation_energy_eV_per_atom": -1.666, "structure_is_by_analogy": true}, {"formula": "Ag3Br4", "space_group": "C2/m", "share_of_atoms": 0.194, "formation_energy_eV_per_atom": -0.418, "structure_is_by_analogy": true}, {"formula": "Br2", "share_of_atoms": 0.056}], "energy_above_that_mixture_meV_per_atom": 49}, "structure": {"cell": {"a": 6.7, "b": 6.957, "c": 8.007, "alpha": 87.25, "beta": 87.97, "gamma": 78.2}, "sites": [["Li", "2i", 0.4517, 0.4456, 0.2476], ["Ag", "1a", 0, 0, 0], ["Pu", "1b", 0, 0, 0.5], ["Br", "2i", 0.1909, 0.1541, 0.7536], ["Br", "2i", 0.2511, 0.1555, 0.276], ["Br", "2i", 0.2599, 0.6377, 0.5165], ["Br", "2i", 0.299, 0.6817, 0.0034]], "relaxed_in": "r²SCAN+U (U = 1 eV on Pu)", "before_relaxation": {"source": "a calculated one from the Alexandria database", "space_group": "P-1", "cell": {"a": 6.884, "b": 6.988, "c": 8.165, "alpha": 86.48, "beta": 86.35, "gamma": 77.61}, "sites": [["Li", "2i", 0.4495, 0.4436, 0.2449], ["Ag", "1a", 0, 0, 0], ["Pu", "1b", 0, 0, 0.5], ["Br", "2i", 0.1824, 0.1483, 0.7447], ["Br", "2i", 0.2456, 0.1549, 0.2747], ["Br", "2i", 0.2713, 0.6473, 0.5166], ["Br", "2i", 0.3002, 0.6795, 0.0029]]}}, "notes_on_the_results": {"notes": ["Through its 5 Br, Li shares edges with 2 Li, and corners with 3 Ag and 3 Pu. Through its 6 Br, Ag shares edges with 2 Pu, and corners with 6 Li. Through its 6 Br, Pu shares edges with 2 Ag, and corners with 6 Li.", "Occupations of the f shells' natural orbitals, out of 1 for each spin, with U = 1 eV on Pu: Pu, majority 0.99 × 4, 0.26, 0.23, 0.09 and minority 0.12, 0.11, 0.08, 0.03 × 3, 0.00. These 5f orbitals are found without spin–orbit coupling, which would mix them, so the real states are combinations of them.", "The electrons with a U may settle in several states, and this is the lowest that a search found in this cell.", "Spin–orbit coupling changes the gap by at most a third, and on average narrows the direct gaps by under a third of the least one, so the bands are taken not to be inverted by it."]}, "run_times": {"relaxation_and_ground_state": ["The learned potential PET-OMat, first guess at the structure, which DFT may not use (12 atoms): 7 s on 4 vCPUs (AMD EPYC).", "r²SCAN+U single point, 2 runs (12 atoms, 32 k-points, spin-polarised): 60 s to 11 min each on 4 vCPUs (Intel Xeon).", "r²SCAN+U single point, 16 runs (spin-polarised): from 16 s (12 atoms, 64 k-points, light settings) to 2.8 min (12 atoms, 240 k-points) on 16 vCPUs (Intel Xeon), summing to 14 min.", "r²SCAN+U search for the lowest filling of the orbitals, 2 runs (spin-polarised, light settings): 22 s (24 atoms, 4 k-points) and 1.7 min (12 atoms, 8 k-points) on 4 vCPUs (Intel Xeon).", "r²SCAN+U relaxation (12 atoms, 120 k-points, spin-polarised, 9 steps): 11 min on 16 vCPUs (Intel Xeon).", "r²SCAN+U single point with band energies, 3 runs (24 atoms, spin-polarised): from 37 s (24 k-points, bands at 13 k-points) to 3.4 min (126 k-points, bands at 73 k-points) on 16 vCPUs (Intel Xeon), summing to 6.5 min.", "r²SCAN+U+SOC single point with band energies (24 atoms, 24 k-points, bands at 13 k-points): 9.1 min on 16 vCPUs (Intel Xeon).", "r²SCAN+U+SOC single point with band energies (24 atoms, 24 k-points, with a search for the band edges over many further k-points): 2.0 h on 32 vCPUs (Intel Xeon).", "Together these used 76 vCPU-hours."]}}